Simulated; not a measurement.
{"formula": "Ba3NiTa2O9", "space_group": "P-3m1", "property": "the electronic and static permittivities, Born charges and optical vibrations at Γ", "method": {"name": "the dielectric response, starting from the crystal as relaxed in BLYP", "program": "our DFT code", "run_in": "BLYP", "as_run": ["Our DFT code calculated the response to a field and the vibrations at Γ by perturbation theory in BLYP, for the relaxed crystal, in its magnetic order and averaged over that order's domains."], "by_quantity": ["birefringence: BLYP, of the electrons alone, at long wavelengths; in size", "refractive index: BLYP, of the electrons alone, at long wavelengths"], "in_general": "Perturbation theory gives the electronic permittivity and, except in most magnets, the Born charges. Where it can't take the ground state's functional, another stands in. Harmonic vibrations give the ions' part. Against measurements, r²SCAN's electronic permittivity was typically 5% off (HSE06's 2%), at worst 31% high or 66% low, and the top frequency 3%. Across 120 crystals, r²SCAN's static permittivity was typically 4% off below 20, and 21% above. Our DFT code gives the electrons' response and force constants. A repeat uses VASP. Our own scripts take slopes where runs give only forces or Berry phases, impose symmetry and sum rules, find the modes, and apply Gonze and Lee's formulas."}, "notes": ["Our DFT code calculated the response to a field and the vibrations at Γ by perturbation theory in BLYP, for the relaxed crystal, in its magnetic order and averaged over that order's domains."], "values": {"electronic_permittivity": 5.23, "static_permittivity": 39.0, "refractive_index": 2.287, "birefringence": 0.01, "lowest_optical_vibration_at_Γ_in_cm⁻¹": 87, "highest_vibration_at_Γ_without_the_longitudinal_shift_in_cm⁻¹": 750, "highest_vibration_at_Γ_with_the_longitudinal_shift_in_cm⁻¹": 750}, "structure": {"cell": {"a": 5.87, "c": 7.224}, "sites": [["Ba", "1a", 0, 0, 0], ["Ba", "2d", "1/3", "2/3", 0.3386], ["Ni", "1b", 0, 0, 0.5], ["Ta", "2d", "1/3", "2/3", 0.8238], ["O", "3e", 0.5, 0, 0], ["O", "6i", 0.1722, 0.8278, 0.6762]], "relaxed_in": "BLYP", "starting_structure": "a measured one from the Crystallography Open Database"}, "notes_on_the_results": {"notes": ["Electronic permittivity ε∞, with the ions held: 5.25 in the plane of a and b and 5.20 along c, with a mean of 5.23. Well below the gap and above the vibrations, the mean gives a refractive index of 2.287, and the birefringence is 0.010, with the lower index for a field along c.", "Born charges in e, as means over directions: Ba1 +2.78 (principal values +2.44, +2.95 and +2.95), Ba2 +2.80, Ni +2.51, Ta +6.97, O1 −3.07 (principal values −5.44, −1.91 and −1.86), O2 −2.60 (principal values −4.14, −1.84 and −1.82).", "Static permittivity, with the ions free and the cell held: 42.5 in the plane of a and b and 31.8 along c, with a mean of 39.0. Of the 33.7 that the ions add to the mean, 13.5 comes from the vibration at 191 cm⁻¹ (kinetic energy 67% O and 30% Ta), 4.16 from that at 118 cm⁻¹ (63% Ba, 14% Ta and 14% O) and 3.67 from that at 134 cm⁻¹ (68% O and 24% Ni). The lowest vibration that adds 0.1 or more is at 98 cm⁻¹ (84% Ba and 10% Ta), and adds 1.00. The polar vibrations' mean frequency, weighted by what each adds and taken over inverse squares, is 158 cm⁻¹.", "Optical vibrations at Γ, without the longitudinal shift, run from 87 to 750 cm⁻¹, and number 42. The lowest one's kinetic energy is 89% Ba, and the highest one's 100% O. With the field that a long polar wave brings, the highest frequency in any direction is 750 cm⁻¹."]}, "run_times": {"this_calculation": ["Our DFT code, BLYP DFPT Γ-point phonons, permittivity and Born charges with their ground state (30 atoms, 36 k-points, 144-point k-mesh for the field's response in a reduced basis, spin-polarised): 44 min on 16 vCPUs (AMD EPYC)."]}}